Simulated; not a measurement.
{"material": "amorphous La₅₀Y₂₂Hf₁₆Zr₁₂ oxide", "family": "amorphous high-κ oxides", "design": {"base": "La", "second": "Zr", "second_percent": 12, "third": "Hf", "third_percent": 16, "fourth": "Y", "fourth_percent": 22, "nitrogen": 0}, "nominal_atomic_percent": {"Hf": 6.06, "La": 18.94, "O": 62.12, "Y": 8.33, "Zr": 4.55}, "method": "One cell of this glass, which learned potentials quenched from the melt and DFT then relaxed. One cell's values scatter about the glass's. Springs kept the hot anions from pairing. So fast a quench leaves more disorder than a real glass has, and the composition may really crystallise or unmix. VASP then calculated the cells in r²SCAN+rVV10 at one k-point, without spin. A cell counts as relaxed if no force is over 0.15 eV/Å. A learned potential proposes how the ions follow a strain or a field, and directions in which it slides are pinned. That can leave one cell's modulus a fifth too high. The moduli are Voigt's averages, an upper bound. Neighbours are counted within 1.32 times the cation's usual distance to its three nearest anions, and their means are over the cations. The mean bond length averages each kind of bond's median. The formation energy is from the elements' crystals and molecules, whose runs had their own cutoff and k-meshes, with no correction. The electrons' responses are plain r²SCAN's. The spectrum is of independent electrons on a finer mesh, with the empty bands raised by HSE06's shift. Tauc's line is fitted where α is 30,000 to 200,000 per cm, and no gap is given where it ends well below the cells' lowest transitions. The index is at 633 nm, from ε∞ in a finite field, with that spectrum's dispersion.", "check_against_measurements": {"summary": "Against measurements on dense films and bulk glasses of oxides and oxynitrides, this method's mean error, and its root-mean-square error in a change, were: density 1% low and 5% (45 cases); Young's modulus 18% low and 21% (29 cases); index 1% high and 3% (34 cases); dielectric constant κ 3% low and 37% (76 cases); Tauc gap 13% low and 23% (31 cases, and 1 with no value). Over amorphous materials of all sorts, they were 1% high and 2% for 50 bond lengths, and 1% high and 13% for 53 coordination numbers. No formation energy or thermal conductivity was compared.", "properties": {"density": {"bar": "met", "least_change_taken_as_resolved": "12%"}, "Young's modulus": {"bar": "missed, with an error in a change of 21% (23% among films), against a bar of 11% and 64% for predicting no change", "least_change_taken_as_resolved": "26%"}, "refractive index": {"bar": "missed, with an error in a change of 4.1% among films, against a bar of 3.5% and 19% for predicting no change", "least_change_taken_as_resolved": "7%"}, "dielectric constant κ": {"bar": "missed, with an error in a change of 37% (45% among films), against a bar of 15% and 90% for predicting no change", "least_change_taken_as_resolved": "57%"}, "Tauc gap": {"bar": "missed, with an error in a change of 23%, against a bar of 9% and 39% for predicting no change", "least_change_taken_as_resolved": "26%"}, "mean bond length": {"bar": "missed, with an error in a change of 2.7% among films, against a bar of 2% and 22% for predicting no change", "least_change_taken_as_resolved": "4%"}, "mean coordination number": {"bar": "missed, with an error in a change of 13% (15% among films), against a bar of 10% and 69% for predicting no change", "least_change_taken_as_resolved": "17%"}}}, "known_limit": "In the comparison with measurements, five of nine films with much La or Zr had a calculated κ of 1.6 to 1.8 times the measured one, though two of LaLuO₃ had a third too little. So a rise in κ that comes from adding either may not be real.", "atoms_in_the_cell": {"Hf": 6, "La": 20, "O": 64, "Y": 8, "Zr": 5}, "density_g_per_cm3": 6.372, "youngs_modulus_gpa": 91.574, "mean_coordination": 6.462, "mean_bond_length_angstrom": 2.341, "formation_energy_ev_per_atom": -3.729, "static_dielectric_constant": 22.155, "refractive_index": 2.064, "tauc_gap_ev": 5.194, "bulk_modulus_gpa": 82.557, "shear_modulus_gpa": 34.816, "electronic_dielectric_constant": 4.132, "hse06_gap_between_levels_at_gamma_ev": 5.014, "failures": [], "structure_from_the_learned_potential": {"cubic_cell_side_angstrom": 11.662, "positions_angstrom": {"Hf": [[9.199, 4.629, 2.648], [1.24, 10.871, 1.646], [7.2, 1.977, 4.462], [5.273, 5.765, 7.211], [10.47, 3.475, 9.274], [4.134, 2.704, 6.672]], "La": [[0.061, 2.345, 4.196], [9.115, 0.44, 7.317], [10.505, 9.203, 10.972], [6.249, 6.015, 3.794], [3.989, 0.922, 3.693], [1.047, 7.554, 2.284], [2.15, 9.496, 9.492], [5.131, 11.087, 7.439], [8.026, 6.355, 11.035], [8.051, 8.099, 7.364], [2.779, 2.775, 9.768], [10.424, 10.453, 4.185], [2.94, 4.795, 3.635], [9.844, 1.438, 1.208], [6.458, 2.783, 9.395], [4.316, 9.064, 1.646], [4.447, 5.699, 0.418], [1.403, 0.176, 6.995], [8.615, 4.477, 6.387], [3.282, 8.191, 5.717]], "O": [[11.453, 11.398, 0.282], [6.816, 9.349, 8.944], [7.491, 7.841, 3.977], [2.427, 9.893, 0.207], [3.616, 0.772, 6.051], [1.117, 4.532, 9.314], [10.585, 6.063, 1.721], [10.858, 4.473, 7.513], [6.504, 0.314, 5.39], [1.646, 6.848, 4.382], [4.495, 1.819, 8.427], [4.194, 6.956, 2.523], [10.034, 6.907, 6.681], [1.198, 6.448, 7.241], [8.331, 3.353, 1.348], [0.917, 4.484, 5.178], [5.126, 2.799, 4.931], [8.778, 10.09, 6.057], [5.392, 10.399, 3.162], [6.99, 6.14, 6.207], [2.175, 0.543, 9.933], [4.874, 2.087, 11.315], [11.202, 0.422, 5.664], [0.276, 10.503, 8.635], [7.941, 6.049, 1.946], [7.717, 4.033, 4.045], [6.046, 1.575, 2.648], [10.842, 7.95, 4.04], [8.644, 1.12, 3.296], [11.211, 2.609, 11.008], [5.496, 9.099, 6.179], [5.918, 7.535, 11.444], [6.404, 6.618, 8.783], [8.517, 2.226, 5.996], [2.285, 2.567, 3.852], [3.93, 7.269, 8.021], [8.694, 8.459, 0.317], [7.046, 0.577, 8.643], [4.398, 10.145, 9.596], [7.615, 1.024, 0.236], [5.874, 3.856, 7.373], [3.702, 4.859, 10.058], [2.159, 9.587, 3.003], [1.929, 5.258, 1.393], [4.404, 6.1, 5.374], [9.49, 11.1, 9.95], [0.877, 7.448, 9.889], [2.879, 0.429, 1.599], [10.952, 1.744, 8.311], [11.325, 9.2, 1.633], [5.088, 4.177, 2.102], [6.447, 4.427, 11.258], [3.441, 7.489, 10.556], [2.763, 9.931, 7.134], [8.594, 3.452, 8.784], [0.012, 0.394, 2.866], [9.329, 7.708, 9.34], [8.525, 10.086, 2.924], [3.352, 4.599, 7.358], [5.751, 10.59, 0.346], [10.281, 5.205, 10.417], [2.015, 2.467, 7.31], [10.876, 3.368, 2.196], [10.105, 5.07, 4.493]], "Y": [[7.034, 11.403, 1.968], [6.926, 9.823, 4.692], [11.568, 0.514, 9.99], [3.933, 0.039, 11.348], [10.996, 6.527, 8.67], [0.02, 4.612, 0.504], [9.097, 7.942, 2.415], [7.38, 10.968, 10.349]], "Zr": [[2.528, 6.252, 9.205], [11.39, 6.443, 5.242], [1.253, 4.332, 7.109], [6.314, 2.936, 1.051], [5.294, 8.157, 9.649]]}}, "structure_relaxed_by_dft": {"cubic_cell_side_angstrom": 11.633, "positions_angstrom": {"Hf": [[9.152, 4.655, 2.6], [1.223, 10.849, 1.675], [7.174, 2.007, 4.401], [5.277, 5.722, 7.235], [10.502, 3.432, 9.206], [4.144, 2.672, 6.644]], "La": [[11.624, 2.358, 4.209], [9.098, 0.531, 7.336], [10.495, 9.206, 10.944], [6.23, 6.053, 3.816], [3.978, 0.892, 3.687], [1.062, 7.532, 2.288], [2.137, 9.427, 9.471], [5.124, 11.027, 7.44], [7.999, 6.369, 11.015], [8.041, 8.094, 7.31], [2.784, 2.759, 9.703], [10.412, 10.419, 4.213], [2.948, 4.71, 3.614], [9.816, 1.459, 1.165], [6.484, 2.703, 9.371], [4.287, 9.081, 1.646], [4.448, 5.726, 0.458], [1.403, 0.181, 7.016], [8.583, 4.443, 6.36], [3.255, 8.124, 5.7]], "O": [[11.436, 11.393, 0.307], [6.787, 9.307, 8.895], [7.518, 7.859, 4.013], [2.381, 9.856, 0.211], [3.637, 0.745, 6.033], [1.041, 4.481, 9.281], [10.501, 6.091, 1.619], [10.827, 4.468, 7.444], [6.489, 0.364, 5.37], [1.633, 6.831, 4.381], [4.511, 1.769, 8.392], [4.198, 6.981, 2.567], [10.022, 6.912, 6.672], [1.245, 6.438, 7.261], [8.291, 3.396, 1.295], [0.918, 4.48, 5.163], [5.08, 2.819, 4.873], [8.741, 10.116, 6.088], [5.4, 10.393, 3.14], [6.974, 6.138, 6.216], [2.185, 0.505, 9.843], [4.852, 2.082, 11.265], [11.185, 0.424, 5.672], [0.243, 10.417, 8.667], [7.882, 6.099, 1.934], [7.666, 4.056, 4.007], [6.017, 1.573, 2.614], [10.8, 7.923, 4.016], [8.592, 1.167, 3.206], [11.208, 2.599, 10.969], [5.484, 9.059, 6.136], [5.91, 7.547, 11.439], [6.404, 6.555, 8.814], [8.605, 2.229, 5.846], [2.241, 2.519, 3.856], [3.94, 7.232, 8.046], [8.604, 8.631, 0.304], [7.027, 0.511, 8.647], [4.378, 10.089, 9.583], [7.588, 1.043, 0.194], [5.912, 3.812, 7.331], [3.542, 4.822, 10.21], [2.172, 9.582, 3.032], [1.89, 5.284, 1.442], [4.363, 6.007, 5.414], [9.493, 11.138, 9.953], [0.856, 7.359, 9.945], [2.891, 0.408, 1.588], [11.109, 1.729, 8.258], [11.298, 9.199, 1.644], [5.061, 4.168, 2.096], [6.419, 4.422, 11.195], [3.435, 7.469, 10.557], [2.726, 9.87, 7.112], [8.653, 3.153, 8.636], [0.009, 0.393, 2.888], [9.308, 7.701, 9.344], [8.51, 10.107, 2.951], [3.377, 4.555, 7.521], [5.725, 10.578, 0.332], [10.164, 5.147, 10.325], [2.052, 2.477, 7.192], [10.824, 3.398, 2.165], [10.071, 5.053, 4.446]], "Y": [[7.025, 11.383, 1.937], [6.917, 9.847, 4.688], [11.572, 0.503, 9.984], [3.914, 0.041, 11.295], [10.955, 6.507, 8.66], [0.018, 4.627, 0.464], [9.061, 7.981, 2.39], [7.397, 10.852, 10.353]], "Zr": [[2.504, 6.209, 9.225], [11.347, 6.412, 5.22], [1.269, 4.337, 7.089], [6.279, 2.94, 1.018], [5.274, 8.118, 9.632]]}}, "run_times": ["melt and quench on the learned potential PET-MAD-S 1.6 (with VASP's single points, to correct its pressure), 6 runs (98 to 103 atoms): 5,272 to 13,126 s each on 4 vCPUs (AMD EPYC, Intel Xeon).", "r²SCAN+rVV10 relaxation in VASP, 6 runs (98 to 103 atoms): 504 to 3,157 s each on 16 vCPUs (AMD EPYC, Intel Xeon).", "r²SCAN response to a field in VASP, 4 runs (98 to 103 atoms): 2,719 to 5,197 s each on 16 vCPUs (AMD EPYC, Intel Xeon).", "r²SCAN+rVV10 force constants in VASP, 4 runs (98 to 103 atoms): 969 to 1,929 s each on 16 vCPUs (AMD EPYC, Intel Xeon).", "r²SCAN+rVV10 elastic constants in VASP, 5 runs (98 to 103 atoms): 1,439 to 4,863 s each on 16 vCPUs (AMD EPYC, Intel Xeon).", "HSE06 levels in VASP, 4 runs (98 to 103 atoms): 563 to 809 s each on 16 vCPUs (AMD EPYC, Intel Xeon).", "r²SCAN optical spectrum in VASP, 4 runs (98 to 103 atoms): 1,358 to 2,195 s each on 16 vCPUs (AMD EPYC, Intel Xeon).", "r²SCAN+rVV10 elastic constants in VASP, with no result: 4,429 s on 16 vCPUs (AMD EPYC)."]}